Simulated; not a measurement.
{"formula": "Zr6Co2In", "space_group": "Immm", "property": "magnetic ground state among collinear orders", "method": {"name": "r²SCAN", "program": "dft", "known_error": "On metals of V to Ni other than oxides and halides in our tests, it told rightly whether a magnet has a net moment or is an antiferromagnet in 82 of 96, made strong magnets' net moments 14% too large on average, and gave moments to 13 of 22 that have no magnetic order. Its competing phases and elements may have used any of our builds. Put on one zero, their energies agreed within 0.13 meV per atom in nine of ten, but about one magnetic run in fifty ended in another state."}, "notes": ["The moments are spins alone, and a site's is that within a sphere whose radius is about 0.4 of its atom's shortest bond.", "A label such as Zr1 counts that element's sites, in the structure's order.", "r²SCAN puts the magnetic metals Cr, Fe and Co too low in energy beside many of their compounds, so one that has been made can seem unstable, most of all where that element is among its competing phases.", "Plain r²SCAN's moments in the antiferromagnetic metals that we tested were about right where the measured ones are large, but 1 to 2 μB too high where those are about 2 μB or less. Plain r²SCAN also gives moments, small or large, to many metals that have no magnetic order."], "caution": "Some of these results are doubtful; see the notes after them.", "structure": {"cell": {"a": 8.554, "b": 8.73, "c": 9.811}, "sites": [["Zr", "8l", 0, 0.2921, 0.2347], ["Zr", "8m", 0.1923, 0, 0.1742], ["Zr", "8n", 0.3018, 0.316, 0], ["Co", "4g", 0, 0.1526, 0], ["Co", "4i", 0, 0, 0.3718], ["In", "2b", 0, 0.5, 0.5], ["In", "2d", 0.5, 0, 0.5]], "relaxed_in": "r²SCAN", "starting_structure": "a calculated one from the Alexandria database"}, "values": {"magnetic_order": "antiferromagnetic", "kind_of_order_is_decided_in_this_method": true, "net_moment_μB_per_formula_unit": 0.0, "site_moments_μB": {"Zr1": [0.12, -0.12], "Co1": [0.78, -0.78]}, "list_of_orders": [{"order": "the ground state's order (spins opposed in all of the Co1–Co1 pairs at 2.68 Å, all at 6.09 Å and all at 6.70 Å)", "energy_meV_per_magnetic_atom": -2.3}, {"order": "parallel spins (0.4 μB on Co)", "energy_meV_per_magnetic_atom": 0}, {"order": "spins opposed in none of the Co1–Co1 pairs at 2.68 Å, all at 6.09 Å and half at 6.70 Å (0.4 μB on Co)", "energy_meV_per_magnetic_atom": 6.6}, {"order": "spins opposed in all of the Co1–Co1 pairs at 2.68 Å, all at 6.09 Å and none at 6.70 Å (0.4 μB on Co)", "energy_meV_per_magnetic_atom": 8.6}]}, "ground_state": {"method": "r²SCAN", "program": "dft", "energy_above_hull_meV_per_atom": 104}, "notes_on_the_results": {"notes": ["By their coarse meshes of k-points, the list's energies can be several meV off.", "Spins are opposed in all of the Co1–Co1 pairs at 2.66 Å. The spins form alternating (011) layers, 2.0 to 4.5 Å apart.", "This is the lowest state found from nine collinear starts. The list's distances and energies, per magnetic atom, are from rougher runs with fewer k-points, on the structure relaxed from parallel spins. With the two compared states relaxed and with the full k-points, this state lies 9.4 meV per magnetic atom below parallel spins. The list leaves out further states, from +8.7 up. The atoms that count as magnetic here are half of the Co."]}}